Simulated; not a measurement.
{"formula": "Al2SiO5", "space_group": "P-1", "property": "self-trapping of a carrier as a small polaron", "of": {"carrier": "electron"}, "method": {"name": "r²SCAN supercell at one k-point, searched from several distortions in PBEsol, with the carrier's self-interaction avoided by taking its energy from an orbital of the distorted, neutral cell and its forces from a run with a twentieth of it, and corrected for the cell's size", "program": "VASP 6.6.1, with our DFT code for the permittivities, and pydefect 0.10.1 for the correction", "known_error": "In 34 cases in oxides and halides, of which only three were free holes, it agreed with measurement on whether a carrier traps itself."}, "notes": ["The supercell has 96 atoms, and its images lie 9.6 Å apart. In that cell, at one mean-value k-point, away from Γ, VASP relaxed five starting distortions with PBEsol, and then with r²SCAN the lowest that stayed localised. In r²SCAN, at that k-point, the undistorted cell's lowest empty orbital is 63% on O, 23% on Al and 14% on Si, counting only what lies within spheres about the atoms, which would miss much of it if it is s-like. The electron's level is the energy of the lowest empty orbital of the distorted, neutral cell.", "The remaining notes are on the crystal's structure and ground state.", "The gap in r²SCAN is typically 20 to 30% too narrow, by our tests."], "caution": "Some of these results are doubtful; see the notes after them.", "structure": {"cell": {"a": 5.572, "b": 7.126, "c": 7.851, "alpha": 74, "beta": 89.98, "gamma": 78.88}, "sites": [["Al", "2i", 0.042, 0.3246, 0.296], ["Al", "2i", 0.1405, 0.9004, 0.3864], ["Al", "2i", 0.3357, 0.1115, 0.083], ["Al", "2i", 0.4504, 0.7028, 0.6988], ["Si", "2i", 0.2065, 0.7037, 0.065], ["Si", "2i", 0.3106, 0.2912, 0.6684], ["O", "2i", 0.0344, 0.2911, 0.0533], ["O", "2i", 0.0711, 0.2823, 0.5547], ["O", "2i", 0.1392, 0.8785, 0.6307], ["O", "2i", 0.1669, 0.8914, 0.1524], ["O", "2i", 0.2558, 0.4983, 0.2309], ["O", "2i", 0.2555, 0.501, 0.7249], ["O", "2i", 0.3192, 0.1223, 0.3151], ["O", "2i", 0.3711, 0.1094, 0.8532], ["O", "2i", 0.4352, 0.7167, 0.9354], ["O", "2i", 0.4549, 0.7249, 0.4546]], "relaxed_in": "r²SCAN", "starting_structure": "a measured one from the Crystallography Open Database"}, "values": {"trapping_energy_eV": null}, "ground_state": {"method": "r²SCAN", "program": "our DFT code", "energy_above_hull_meV_per_atom": 0, "magnetic_order": "none"}, "notes_on_the_results": {"notes": ["The numbers below aren't settled, and the electron may not be trapped at all, since it is spread over many atoms, and bound only by the correction for the cell's size.", "The electron traps itself, and gains 0.41 eV over a free one at the conduction-band bottom. Its level lies 3.14 eV below that edge, and the distortion costs 2.73 eV of that. But little of this electron lies on any one atom. Beside defects, such electrons came out up to 1 eV deeper than in HSE06, so it may really be free.", "16% of its orbital is on one Si, with 12% on another Si and 59% in all on six O nearby. The first Si's 4 bonds to O, of 1.64 Å, lengthen by between 0.03 and 0.11 Å. The Si moves 0.23 Å relative to those neighbours.", "These energies already include pydefect's correction for the cell's small size, mostly for the ions' polarisation beyond it. It lowers the electron's energy by 0.47 eV and deepens its level by 0.92 eV, but those parts depend on the supercell, and only the totals belong to the crystal. The correction uses a high-frequency permittivity of 2.9, and a static permittivity of 7.7 to 8.3 by axis.", "Starting from a distortion around Al didn't leave the electron there in PBEsol. A lower state may have been missed, since the starting structures covered two of the four sites of Al.", "Hopping barrier: not settled, since at a hop's midpoint the carrier spreads too far for this cell to show whether it is still bound."]}, "run_times": {"this_property": ["Our DFT code, r²SCAN single point (32 atoms, 36 k-points): 6 s on 16 vCPUs (AMD EPYC).", "Our DFT code, r²SCAN DFPT Γ-point phonons, permittivity and Born charges with their ground state (32 atoms, 36 k-points, further k-points of its own for the field's response): 88 s on 16 vCPUs (AMD EPYC).", "pydefect, finite-size charge corrections, 5 runs: 2 to 6 s each on 4 vCPUs, summing to 21 s."]}}